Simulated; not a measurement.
{"formula": "Sr2TiPd4Sb3", "space_group": "P-4m2", "property": "orbital make-up of the electronic states", "method": {"name": "r²SCAN, with Löwdin's projections of the states", "program": "our DFT code", "known_error": "In our tests on 61 crystals, our DFT code and VASP agreed within 0.05 eV on a centre and 1 point on a share nine times in ten, but another choice of orbitals often changes a share by 10 to 60% of itself, and typically moves a centre by 0.1 eV, or by 0.3 for an early metal's d and 0.7 for a metal's p."}, "notes": ["Our DFT code projects the states on free atoms' orbitals, made orthogonal by Löwdin's method, and our own script averages over energy, so counts and shares are approximate.", "A shell's centre is the mean energy of the middle 80% of its filled states, over all its element's atoms, and its marks are the means around their 10% and 90% points. Its count includes its share of the bonds, so a formally empty shell has one too.", "Energies are from the Fermi level, and states are counted down to −12 eV, or −17 for Ti 3d, Sb 5s and Sb 5p. A shell may have gaps between its marks, so its centre is a mean and needn't be a level. Weight in a distant band can pull a mark far out, and the centre too.", "Densities of states are of both spins, and are converged to about 5%, except beside narrow peaks and in dips. Those at the Fermi level are averaged over about 0.1 eV, so beside a steep edge they take in its tail.", "The rest of the states lies in shells that aren't named, such as most elements' outer s, or in no orbital, as between the atoms. Most metals' empty p shells aren't projected on, so their neighbours' counts and shares take in part of that weight.", "The empty d shell of Sr is projected on for the shares, and not for the counts.", "The d shell of Sr is wide enough to take in part of the neighbours' states, so its weight at the Fermi level can be too high.", "These states are calculated without spin–orbit coupling, which would split Sb 5p.", "The remaining notes are on the crystal's structure and ground state.", "r²SCAN can give a metal moments that are too large, or that the real one lacks, and can choose the wrong order."], "structure": {"cell": {"a": 4.503, "c": 11.102}, "sites": [["Sr", "2g", 0, 0.5, 0.2602], ["Ti", "1a", 0, 0, 0], ["Pd", "1c", 0.5, 0.5, 0.5], ["Pd", "1d", 0, 0, 0.5], ["Pd", "2g", 0, 0.5, 0.8727], ["Sb", "1b", 0.5, 0.5, 0], ["Sb", "2g", 0, 0.5, 0.6327]], "relaxed_in": "r²SCAN", "starting_structure": "a calculated one from the Alexandria database"}, "values": {"filled_shells": {"Ti 3d": {"electrons_per_atom": 2.8, "centre_eV": -1.74, "lower_mark_eV": -4.4, "upper_mark_eV": -0.3}, "Pd 4d": {"electrons_per_atom": 9.4, "centre_eV": -3.47, "lower_mark_eV": -4.8, "upper_mark_eV": -1.8}, "Sb 5s": {"electrons_per_atom": 1.6, "centre_eV": -9.97, "lower_mark_eV": -10.7, "upper_mark_eV": -5.0}, "Sb 5p": {"electrons_per_atom": 3.9, "centre_eV": -3.31, "lower_mark_eV": -5.3, "upper_mark_eV": -0.6}}, "states_at_the_fermi_level_per_eV_per_atom": 0.5, "mean_states_per_eV_per_atom_in_ranges_from_the_fermi_level": {"−1.5 to 0 eV": 0.6, "−0.3 to 0 eV": 0.52, "0 to 0.3 eV": 0.5, "0 to 1.5 eV": 0.6}, "shares_at_the_fermi_level_percent": {"Sb 5p": 27, "Pd 4d": 22, "Ti 3d": 21, "Sr 4d": 16, "Sb 5s": 2, "the rest": 11}, "states_at_the_fermi_level_per_eV_per_atom_of_its_element": {"Sr 4d": 0.41, "Ti 3d": 1.08, "Pd 4d": 0.28, "Sb 5s": 0.027, "Sb 5p": 0.46}}, "ground_state": {"method": "r²SCAN", "program": "our DFT code", "energy_above_hull_meV_per_atom": 72, "magnetic_order": "ferromagnetic"}, "notes_on_the_results": {"notes": ["Within 1.5 eV of the Fermi level the density of states, per eV and atom and averaged over about 0.1 eV, is highest (0.86) at +0.80 eV. Within 1.5 eV of the Fermi level it is lowest (0.45) at +0.30 eV."]}, "run_times": {"this_property": ["Our DFT code, r²SCAN single point with density of states, 2 runs (10 atoms, 256 k-points, 1,350-point k-mesh for the density of states, spin-polarised): 1.9 to 2.1 min each on 16 vCPUs (AMD EPYC).", "Of these, the runs added for the analysis of the shells (methods run: r²SCAN) used 33 vCPU-minutes.", "Of these, the runs added for the analysis of the Fermi level (methods run: r²SCAN) used 30 vCPU-minutes.", "A calculation may also rest on runs that weren't added for it."]}}